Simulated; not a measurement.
{"formula": "AlGe", "space_group": "Imm2", "property": "relaxed structure and formation energy", "method": {"name": "r²SCAN", "program": "dft", "known_error": "On alloys and other crystals with few anions or none in our tests, it missed measured formation enthalpies by 0.05 eV per atom and volumes by 1.5% on average. Its competing phases and elements may have used any of our builds. Put on one zero, their energies agreed within 0.13 meV per atom in nine of ten, but about one magnetic run in fifty ended in another state."}, "notes": ["A learned potential took the relaxation's first steps, and DFT finished it. No distortion of lower symmetry was looked for, except any that an order of spins or orbitals brings, so the crystal may be unstable against one.", "The hull is built from a list of measured and predicted phases of these elements, in the same method. Most of those were relaxed by a learned potential and then loosely by DFT, which in a few left the potential's cell as it was.", "The states at the Fermi level are averaged over about 0.1 eV.", "The formation energy is relative to fcc Al and diamond Ge.", "Our list of phases has no other structure of this formula, so none was compared."], "structure": {"cell": {"a": 3.026, "b": 4.273, "c": 6.696}, "sites": [["Al", "2a", 0, 0, 0], ["Ge", "2b", 0, 0.5, 0.1896]], "relaxed_in": "r²SCAN", "before_relaxation": {"source": "a calculated one from the Alexandria database", "space_group": "Imm2", "cell": {"a": 3.034, "b": 4.318, "c": 6.759}, "sites": [["Al", "2a", 0, 0, 0], ["Ge", "2b", 0, 0.5, 0.189]]}}, "values": {"formation_energy_eV_per_atom": 0.07, "energy_above_hull_meV_per_atom": 70, "cohesive_energy_eV_per_atom": 3.67, "band_gap_eV": 0.0, "states_at_fermi_level_per_eV_per_atom": 0.19, "unenhanced_sommerfeld_coefficient_mJ_per_K2_per_mol_of_atoms": 0.45, "density_g_per_cm3": 3.82, "volume_Å3_per_atom": 21.64, "magnetic_order": "none", "dimensions_of_bonding": 3, "is_polar": true, "nearest_neighbours_Å": {"Al–Ge": 2.49}, "neighbours": {"Al": "4 Ge (2 at 2.49 and 2 at 2.57 Å) and 2 Al at 3.03 Å", "Ge": "4 Al (2 at 2.49 and 2 at 2.57 Å)"}, "shortest_distances_of_other_pairs_Å": {"Ge–Ge": 3.03}, "lowest_mixture_of_other_formulas": [{"formula": "Al", "share_of_atoms": 0.5}, {"formula": "Ge", "share_of_atoms": 0.5}], "energy_above_that_mixture_meV_per_atom": 70}, "notes_on_the_results": {"notes": ["No moments survive from a start with parallel spins."]}, "run_times": {"relaxation_and_ground_state": ["The learned potential PET-MAD, first guess at the structure, which DFT may not use (2 atoms): 16 s on 4 vCPUs (AMD EPYC).", "r²SCAN single point, 3 runs (2 atoms): from 6 s (240 k-points, spin-polarised) to 10 s (1,536 k-points, spin-polarised, light settings) on 4 vCPUs (AMD EPYC), summing to 22 s.", "r²SCAN relaxation (2 atoms, 2,304 k-points, 5 steps): 16 s on 4 vCPUs (AMD EPYC).", "r²SCAN relaxation (2 atoms, 5,184 k-points, 5 steps): 15 s on 16 vCPUs (AMD EPYC).", "r²SCAN single point with band energies (2 atoms, 1,080 k-points, bands at 698 k-points): 13 s on 4 vCPUs (AMD EPYC).", "Together these used 8.5 vCPU-minutes."]}}